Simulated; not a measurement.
{"formula": "CaOsO3", "space_group": "Pnma", "property": "altermagnetism and spin splitting", "method": {"name": "r²SCAN", "program": "dft", "known_error": "Its classing of a given order agreed with a second analysis for all 137 antiferromagnets in our tests, so it is as sure as the calculated order and structure."}, "notes": ["These values belong to the calculated collinear order, which may well not be the real one, and another order would have others.", "The values leave out spin–orbit coupling.", "The remaining notes are on the crystal's structure and ground state.", "Without a U, r²SCAN can turn an insulating oxide or halide with moments into a metal.", "The magnetic orders were compared without spin–orbit coupling, which is strong on Os, and can change which is lowest.", "r²SCAN can give a metal moments that are too large, or that the real one lacks, and can choose the wrong order."], "caution": "Some of these results are doubtful; see the notes after them.", "structure": {"cell": {"a": 5.614, "b": 7.669, "c": 5.335}, "sites": [["Ca", "4c", 0.0631, 0.25, 0.48], ["Os", "4a", 0, 0, 0], ["O", "4c", 0.4694, 0.25, 0.6032], ["O", "8d", 0.201, 0.5488, 0.6945]], "relaxed_in": "r²SCAN", "starting_structure": "a calculated one from the Open Quantum Materials Database"}, "values": {"is_altermagnet": false, "largest_spin_moment_within_a_sphere_μB": 0.94, "best_other_order_less_best_altermagnet_meV_per_magnetic_atom": -2.0}, "ground_state": {"method": "r²SCAN", "program": "dft", "energy_above_hull_meV_per_atom": 86, "magnetic_order": "antiferromagnetic", "kind_of_order_is_decided_in_this_method": false}, "notes_on_the_results": {"notes": ["In the calculated order, spins are opposed in half of the Os–Os pairs at 3.83 Å and in none at 3.87 Å. The real crystal's pattern can be another.", "It isn't an altermagnet, since a translation takes one spin's atoms to the other's, which makes the two spins' bands the same at every k-point. Of the orders that were searched, the best altermagnet lies within 4 meV per Os of it, which is too close to rank.", "The remaining notes are on the crystal's structure and ground state.", "Another structure of this formula, one from OQMD in space group C2/m, lies 19 meV per atom below the crystal.", "The magnetic order is undecided, since the lowest states are too close to rank with confidence.", "By the formula's charges, its Os has four 5d electrons, and in an octahedron spin–orbit coupling usually leaves such an ion with no moment (J = 0). So the real crystal may well have no moments on Os, and no order of them. In our tests K₂OsBr₆ and Ba₂YIrO₆ kept their moments even with the coupling, though both are really non-magnetic (Warzanowski et al., doi:10.1103/PhysRevB.108.125120, 2023; and Hammerath et al., arXiv:1707.06027, 2017)."]}}